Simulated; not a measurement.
{"formula": "Ca3Pd2Sn7", "space_group": "Cmmm", "property": "plasma frequency and Fermi velocity", "method": {"name": "r²SCAN", "program": "The DFT code and BoltzTraP2 26.3.1", "known_error": "In our tests on 28 metals, its plasma frequencies missed the measured ones by 13% in the median and were mostly too high, most of all in the magnets Fe and FeSn, at 1.7 and 2.6 times the measured."}, "notes": ["BoltzTraP2 interpolated the bands from 2193 irreducible k-points. The sums over the Fermi surface are at 300 K, without spin–orbit coupling. The plasma frequency is Drude's, unscreened. All electrons are taken to have one mean free path λ, which isn't calculated. Correlations that make electrons heavier are left out.", "The remaining notes are on the crystal's structure and ground state.", "r²SCAN puts grey tin, the reference for Sn, about 0.1 eV per atom too far below white tin, the metal (against the real difference in Mehl et al., arXiv:2010.07168). So a metal's formation energy can be about 0.1 eV too high for each Sn atom, as our fit to measured intermetallics also finds, with a wide scatter. That changes its energy above the hull only where elemental Sn is a competing phase."], "structure": {"cell": {"a": 4.594, "b": 28.696, "c": 4.665}, "sites": [["Ca", "2a", 0, 0, 0], ["Ca", "4j", 0, 0.3198, 0.5], ["Pd", "4i", 0, 0.131, 0], ["Sn", "2c", 0.5, 0, 0.5], ["Sn", "4i", 0, 0.221, 0], ["Sn", "4i", 0, 0.4163, 0], ["Sn", "4j", 0, 0.0846, 0.5]], "relaxed_in": "r²SCAN", "starting_structure": "a calculated one from the Alexandria database"}, "values": {"plasma_frequency_eV": 4.66, "rms_fermi_velocity_1e5_m_per_s": 7.23, "resistivity_times_mean_free_path_1e-16_ohm_m2": 17.2, "lowest_plasma_frequency_eV": 2.97, "highest_plasma_frequency_eV": 5.36, "resistivity_times_mean_free_path_along_best_axis_1e-16_ohm_m2": 13.4, "resistivity_times_mean_free_path_along_worst_axis_1e-16_ohm_m2": 36.4}, "ground_state": {"method": "r²SCAN", "program": "dft", "energy_above_hull_meV_per_atom": 54, "magnetic_order": "none"}, "notes_on_the_results": {"notes": ["The plasma frequency is 5.36 eV along c, 5.26 along a and 2.97 along b, with a root mean square of 4.66. On their own k-mesh, these sums have 0.41 states per eV and atom at the Fermi level.", "The resistivity times λ is 13.4 × 10⁻¹⁶ Ω m² along c, 13.7 along a and 36.4 along b, with a harmonic mean of 17.2."]}, "run_times": {"this_property": ["r²SCAN single point with band energies, 10 runs (12 atoms, 243 k-points): from 17 s (bands at 60 k-points) to 2.0 min (bands at 320 k-points) on 16 vCPUs, summing to 7.5 min.", "BoltzTraP2, band interpolation and Boltzmann transport, 5 runs (12 atoms, 6 bands): from 3 s (60 irreducible k-points) to 28 s (2,193 irreducible k-points) on 4 vCPUs (AMD EPYC), summing to 44 s.", "Together these used 2.0 vCPU-hours."]}}